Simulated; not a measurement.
{"formula": "ScSnTaO6", "space_group": "P4_2nm", "property": "Mössbauer parameters", "of": {"nucleus": "119Sn"}, "method": {"name": "r²SCAN", "program": "dft", "known_error": "In our tests its isomer shifts missed 27 measured ones by 0.12 mm/s on average, and its splittings were typically a quarter off, and too large for tin(II)."}, "notes": ["The parameters are for atoms at rest. Velocities are for the γ ray of 23.87 keV. The splitting has the sign of eQVzz, for the excited level's tabulated quadrupole moment Q of −132 mb (Stone, IAEA, INDC(NDS)-0833, 2021).", "The isomer shift is against CaSnO₃ or SnO₂, from the density at the nucleus by a straight line that is fitted to the measured shifts of 27 sites. How well it ranks similar crystals hasn't been tested.", "Spin–orbit coupling is left out, which can move the gradients at and beside Sn and Ta. In our tests it moved some heavy elements' by next to nothing, and Bi's in Bi₂Se₃ by over half.", "The remaining notes are on the crystal's structure and ground state.", "In a wide-gap oxide of Ti, V, Nb, Ta, Mo or W, the gap in r²SCAN is typically 0 to 15% below the measured edge of absorption, by our tests."], "values": {"sites": {"Sn": {"isomer_shift_mm_per_s": 0.03, "quadrupole_splitting_mm_per_s": 0.34, "Vzz_1e21_V_per_m2": -4.06, "asymmetry": 0.27, "Vzz_axis": "along c"}}}, "structure": {"cell": {"a": 4.769, "c": 9.457}, "sites": [["Sc", "2a", 0, 0, 0], ["Sn", "2a", 0, 0, 0.3318], ["Ta", "2a", 0, 0, 0.6678], ["O", "4c", 0.1896, 0.1896, 0.5038], ["O", "4c", 0.1945, 0.1945, 0.8228], ["O", "4c", 0.2036, 0.2036, 0.1693]], "relaxed_in": "r²SCAN", "starting_structure": "a calculated one from the Alexandria database"}, "ground_state": {"method": "r²SCAN", "program": "dft", "energy_above_hull_meV_per_atom": 36, "magnetic_order": "none"}, "notes_on_the_results": {"notes": ["By Löwdin's projections, Sn's valence shell holds 0.80 s and 1.45 p electrons, of which the p orbital along the axis of Vzz holds 0.50 electrons, and the two across it 0.48 each on average. These counts move charge from anions to cations, so they compare only between sites with like neighbours, and to about 0.03 electron. In our tests an imbalance of under 0.2 electron followed the gradient poorly. In a few test crystals an s electron was worth about +3.6 mm/s of shift, and a p electron −0.4."]}, "run_times": {"this_property": ["r²SCAN single point with electric field gradients (18 atoms, 192 k-points): 13 s on 4 vCPUs (AMD EPYC).", "r²SCAN single point (18 atoms, 192 k-points): 24 s on 4 vCPUs (AMD EPYC).", "Together these used 2.5 vCPU-minutes."]}}